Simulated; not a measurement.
{"material": "amorphous Al₆₇Si₂₄Zr₉ oxynitride with 35% N", "family": "silicate glasses and oxynitrides", "design": {"base": "Al", "second": "Zr", "second_percent": 9, "third": "Si", "third_percent": 24, "fourth": null, "fourth_percent": 0, "nitrogen": 35}, "nominal_atomic_percent": {"Al": 27.72, "N": 20.52, "O": 38.11, "Si": 9.93, "Zr": 3.72}, "method": "One cell of this glass, which learned potentials quenched from the melt and DFT then relaxed. One cell's values scatter about the glass's. Springs kept the hot anions from pairing. So fast a quench leaves more disorder than a real glass has, and the composition may really crystallise or unmix. VASP then calculated the cells in r²SCAN+rVV10 at one k-point, without spin. A cell counts as relaxed if no force is over 0.15 eV/Å. A learned potential proposes how the ions follow a strain or a field, and directions in which it slides are pinned. That can leave one cell's modulus a fifth too high. The moduli are Voigt's averages, an upper bound. Neighbours are counted within 1.32 times the cation's usual distance to its three nearest anions, and their means are over the cations. The mean bond length averages each kind of bond's median. The formation energy is from the elements' crystals and molecules, whose runs had their own cutoff and k-meshes, with no correction. The electrons' responses are plain r²SCAN's. The spectrum is of independent electrons on a finer mesh, with the empty bands raised by HSE06's shift. Tauc's line is fitted where α is 30,000 to 200,000 per cm, and no gap is given where it ends well below the cells' lowest transitions. The index is at 633 nm, from ε∞ in a finite field, with that spectrum's dispersion.", "check_against_measurements": {"summary": "Against measurements on dense films and bulk glasses of oxides and oxynitrides, this method's mean error, and its root-mean-square error in a change, were: density 1% low and 5% (45 cases); Young's modulus 18% low and 21% (29 cases); index 1% high and 3% (34 cases); dielectric constant κ 3% low and 37% (76 cases); Tauc gap 13% low and 23% (31 cases, and 1 with no value). Over amorphous materials of all sorts, they were 1% high and 2% for 50 bond lengths, and 1% high and 13% for 53 coordination numbers. No formation energy or thermal conductivity was compared.", "properties": {"density": {"bar": "met", "least_change_taken_as_resolved": "12%"}, "Young's modulus": {"bar": "missed, with an error in a change of 21% (23% among films), against a bar of 11% and 64% for predicting no change", "least_change_taken_as_resolved": "26%"}, "refractive index": {"bar": "missed, with an error in a change of 4.1% among films, against a bar of 3.5% and 19% for predicting no change", "least_change_taken_as_resolved": "7%"}, "dielectric constant κ": {"bar": "missed, with an error in a change of 37% (45% among films), against a bar of 15% and 90% for predicting no change", "least_change_taken_as_resolved": "45%"}, "Tauc gap": {"bar": "missed, with an error in a change of 23%, against a bar of 9% and 39% for predicting no change", "least_change_taken_as_resolved": "26%"}, "mean bond length": {"bar": "missed, with an error in a change of 2.7% among films, against a bar of 2% and 22% for predicting no change", "least_change_taken_as_resolved": "4%"}, "mean coordination number": {"bar": "missed, with an error in a change of 13% (15% among films), against a bar of 10% and 69% for predicting no change", "least_change_taken_as_resolved": "17%"}}}, "atoms_in_the_cell": {"Al": 29, "N": 21, "O": 40, "Si": 10, "Zr": 4}, "density_g_per_cm3": 3.252, "youngs_modulus_gpa": 160.483, "mean_coordination": 4.302, "mean_bond_length_angstrom": 1.843, "formation_energy_ev_per_atom": -2.465, "static_dielectric_constant": 9.123, "refractive_index": 1.862, "tauc_gap_ev": 4.113, "bulk_modulus_gpa": 132.107, "shear_modulus_gpa": 61.842, "electronic_dielectric_constant": 3.374, "hse06_gap_between_levels_at_gamma_ev": 3.802, "failures": [], "structure_from_the_learned_potential": {"cubic_cell_side_angstrom": 10.645, "positions_angstrom": {"Al": [[2.738, 10.419, 10.023], [1.614, 3.828, 3.869], [3.084, 9.574, 2.471], [6.939, 8.673, 6.729], [7.63, 2.244, 1.273], [4.681, 2.742, 4.182], [9.325, 7.45, 5.209], [9.02, 6.669, 8.226], [7.862, 9.856, 0.651], [9.01, 10.031, 6.815], [3.182, 9.885, 5.637], [0.661, 10.014, 4.676], [7.531, 2.86, 4.288], [4.425, 7.244, 6.469], [1.908, 7.576, 0.475], [2.0, 2.712, 8.823], [8.851, 0.326, 3.466], [8.115, 4.782, 0.108], [4.499, 0.936, 7.942], [9.619, 1.922, 10.229], [5.233, 8.764, 9.3], [9.984, 3.276, 7.888], [7.026, 8.676, 3.352], [7.418, 1.128, 8.787], [1.611, 6.967, 5.646], [10.125, 2.04, 5.452], [10.23, 2.831, 2.394], [6.233, 0.264, 5.61], [0.17, 9.142, 9.299]], "N": [[0.548, 2.204, 6.978], [8.72, 8.037, 6.854], [5.655, 7.878, 7.74], [6.697, 4.566, 3.747], [6.694, 3.949, 0.963], [0.418, 8.063, 4.625], [0.328, 7.651, 1.535], [7.265, 10.565, 7.318], [8.146, 0.863, 10.557], [10.478, 10.04, 2.872], [3.646, 5.872, 7.415], [1.959, 6.12, 10.056], [9.65, 0.208, 5.222], [6.616, 9.214, 5.008], [8.722, 3.154, 5.724], [6.125, 1.742, 4.612], [8.566, 2.083, 2.911], [7.033, 5.288, 6.531], [10.297, 10.281, 8.046], [0.952, 4.166, 2.215], [7.74, 5.875, 9.325]], "O": [[3.417, 2.358, 7.712], [1.805, 0.843, 8.927], [4.914, 7.392, 10.372], [3.932, 0.851, 0.175], [4.654, 10.21, 2.348], [0.384, 2.5, 4.023], [9.591, 5.679, 0.584], [9.356, 5.747, 5.077], [7.675, 10.082, 2.433], [3.285, 7.937, 1.661], [4.049, 10.02, 8.82], [1.648, 10.481, 6.281], [9.569, 4.997, 7.534], [2.44, 10.011, 4.019], [2.937, 2.859, 4.598], [2.701, 3.233, 10.405], [10.047, 7.551, 9.474], [4.597, 3.342, 2.49], [4.863, 4.067, 5.524], [1.863, 8.862, 9.834], [1.179, 6.886, 7.382], [0.273, 3.005, 9.498], [8.785, 7.926, 3.508], [4.504, 0.165, 6.311], [4.784, 5.688, 1.78], [0.132, 1.538, 1.154], [5.196, 6.604, 5.03], [9.137, 3.305, 0.644], [6.052, 9.773, 0.039], [1.848, 5.22, 5.077], [1.734, 4.377, 8.068], [2.016, 10.309, 1.243], [5.731, 1.683, 8.969], [3.075, 8.135, 5.791], [5.075, 4.296, 9.328], [8.332, 8.166, 0.655], [5.983, 7.874, 2.241], [10.287, 9.932, 0.14], [5.996, 1.54, 1.258], [8.672, 2.405, 8.644]], "Si": [[2.177, 5.975, 8.349], [5.788, 4.484, 2.302], [6.009, 5.228, 5.165], [5.193, 0.205, 0.997], [4.85, 7.23, 1.351], [0.865, 0.631, 7.518], [9.65, 7.285, 0.462], [10.37, 8.274, 3.001], [0.408, 10.599, 1.375], [8.619, 4.772, 6.127]], "Zr": [[1.032, 4.47, 0.301], [5.998, 5.748, 8.394], [4.787, 2.954, 0.0], [3.059, 4.013, 6.43]]}}, "structure_relaxed_by_dft": {"cubic_cell_side_angstrom": 10.645, "positions_angstrom": {"Al": [[2.736, 10.423, 10.017], [1.609, 3.845, 3.867], [3.084, 9.58, 2.473], [6.941, 8.668, 6.727], [7.631, 2.24, 1.27], [4.676, 2.746, 4.188], [9.321, 7.447, 5.204], [9.042, 6.671, 8.212], [7.872, 9.857, 0.649], [9.011, 10.032, 6.809], [3.18, 9.884, 5.637], [0.658, 10.017, 4.678], [7.528, 2.855, 4.289], [4.421, 7.244, 6.477], [1.913, 7.579, 0.476], [2.002, 2.713, 8.831], [8.854, 0.322, 3.466], [8.12, 4.78, 0.106], [4.499, 0.935, 7.942], [9.617, 1.929, 10.227], [5.233, 8.765, 9.299], [9.981, 3.277, 7.883], [7.03, 8.681, 3.351], [7.416, 1.134, 8.792], [1.605, 6.966, 5.655], [10.133, 2.04, 5.444], [10.23, 2.836, 2.386], [6.233, 0.265, 5.62], [0.177, 9.138, 9.3]], "N": [[0.545, 2.2, 6.976], [8.723, 8.036, 6.852], [5.656, 7.871, 7.746], [6.693, 4.559, 3.744], [6.688, 3.943, 0.952], [0.418, 8.059, 4.623], [0.327, 7.643, 1.529], [7.266, 10.562, 7.325], [8.147, 0.87, 10.556], [10.481, 10.033, 2.869], [3.64, 5.869, 7.412], [1.969, 6.117, 10.062], [9.65, 0.213, 5.217], [6.641, 9.229, 5.01], [8.73, 3.152, 5.72], [6.12, 1.746, 4.629], [8.568, 2.084, 2.913], [7.037, 5.278, 6.529], [10.304, 10.268, 8.036], [0.944, 4.181, 2.21], [7.757, 5.871, 9.31]], "O": [[3.42, 2.358, 7.719], [1.795, 0.852, 8.935], [4.9, 7.413, 10.388], [3.934, 0.845, 0.176], [4.66, 10.199, 2.341], [0.385, 2.516, 4.019], [9.589, 5.675, 0.584], [9.353, 5.745, 5.072], [7.686, 10.082, 2.429], [3.277, 7.935, 1.679], [4.051, 10.022, 8.819], [1.65, 10.486, 6.28], [9.578, 4.997, 7.529], [2.432, 10.012, 4.018], [2.93, 2.866, 4.606], [2.705, 3.222, 10.412], [10.045, 7.553, 9.474], [4.598, 3.335, 2.489], [4.86, 4.072, 5.518], [1.867, 8.861, 9.83], [1.165, 6.879, 7.391], [0.269, 3.004, 9.497], [8.783, 7.931, 3.506], [4.504, 0.157, 6.315], [4.78, 5.686, 1.782], [0.127, 1.541, 1.153], [5.206, 6.613, 5.043], [9.127, 3.303, 0.647], [6.06, 9.778, 0.028], [1.842, 5.229, 5.079], [1.735, 4.371, 8.072], [2.019, 10.305, 1.236], [5.726, 1.69, 8.975], [3.064, 8.135, 5.806], [5.063, 4.313, 9.342], [8.327, 8.165, 0.646], [5.982, 7.869, 2.256], [10.287, 9.932, 0.136], [6.002, 1.538, 1.264], [8.667, 2.41, 8.64]], "Si": [[2.177, 5.975, 8.356], [5.789, 4.481, 2.294], [6.01, 5.229, 5.163], [5.203, 0.201, 0.995], [4.841, 7.235, 1.366], [0.864, 0.631, 7.517], [9.647, 7.282, 0.457], [10.374, 8.266, 3.0], [0.407, 10.6, 1.374], [8.619, 4.766, 6.122]], "Zr": [[1.034, 4.467, 0.295], [6.015, 5.742, 8.398], [4.782, 2.947, 0.002], [3.057, 4.012, 6.433]]}}, "run_times": ["melt and quench on the learned potential PET-MAD-S 1.6 (with VASP's single points, to correct its pressure), 6 runs (99 to 104 atoms): 5,188 to 6,722 s each on 4 vCPUs (AMD EPYC, Intel Xeon).", "r²SCAN+rVV10 relaxation in VASP, 6 runs (99 to 104 atoms): 170 to 844 s each on 16 vCPUs (AMD EPYC, Intel Xeon).", "r²SCAN response to a field in VASP, 4 runs (99 to 104 atoms): 541 to 1,288 s each on 16 vCPUs (AMD EPYC, Intel Xeon).", "r²SCAN+rVV10 force constants in VASP, 4 runs (99 to 104 atoms): 352 to 618 s each on 16 vCPUs (AMD EPYC, Intel Xeon).", "r²SCAN+rVV10 elastic constants in VASP, 6 runs (99 to 104 atoms): 654 to 992 s each on 16 vCPUs (AMD EPYC).", "HSE06 levels in VASP, 4 runs (99 to 104 atoms): 143 to 194 s each on 16 vCPUs (AMD EPYC).", "r²SCAN optical spectrum in VASP, 4 runs (99 to 104 atoms): 366 to 804 s each on 16 vCPUs (AMD EPYC, Intel Xeon)."]}